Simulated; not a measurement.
{"formula": "K2SrCdF6", "space_group": "P2_1/c", "property": "effective masses", "method": {"name": "r²SCAN without spin–orbit coupling or phonons, as the bare bands' conductivity masses, averaged over each edge's carriers at 300 K", "program": "The DFT code and BoltzTraP2 26.3.1", "known_error": "We have no test on bands as narrow as its holes', whose masses depend strongly on the functional, and whose real carriers often hop as small polarons, while in our tests the electrons' masses of 12 semiconductors were 8% off HSE06's."}, "notes": ["A carrier's mass is the harmonic mean over directions.", "The distance to the next band is the least at one k-point, among the states within 0.1 eV of the edge.", "Coordinates of k are in the reciprocal axes of the conventional cell.", "The remaining notes are on the crystal's structure and ground state.", "The gap of a halide in r²SCAN is typically 25 to 35% too narrow, by our tests."], "structure": {"cell": {"a": 6.199, "b": 6.395, "c": 10.738, "beta": 124.7}, "sites": [["K", "4e", 0.2673, 0.0525, 0.7503], ["Sr", "2a", 0, 0, 0], ["Cd", "2d", 0.5, 0, 0.5], ["F", "4e", 0.1569, 0.0419, 0.2601], ["F", "4e", 0.2678, 0.6988, 0.054], ["F", "4e", 0.3623, 0.215, 0.057]], "relaxed_in": "r²SCAN", "starting_structure": "a calculated one from the Alexandria database"}, "values": {"electron_mass_mₑ": 0.59, "electron_masses_by_direction_mₑ": {"at 11° from the normal to the bc plane": 0.58, "across that direction": 0.59}, "electron_density_of_states_mass_mₑ": 0.58, "effective_density_of_conduction_states_at_300_K_per_cm3": 1.1e+19, "conduction_bottom_at": "Γ", "distance_to_the_next_conduction_band_eV": 1.28, "hole_mass_mₑ": 3.4, "hole_masses_by_direction_mₑ": {"along b": 2.9, "along a": 3.1, "normal to the ab plane": 4.3}, "hole_density_of_states_mass_mₑ": 13, "effective_density_of_valence_states_at_300_K_per_cm3": 1.2e+21, "valence_top_at": "zone-boundary point k = (0.5, 0, 0)", "distance_to_the_next_valence_band_eV": 0.0}, "ground_state": {"method": "r²SCAN", "program": "dft", "energy_above_hull_meV_per_atom": 34, "magnetic_order": "none"}, "run_times": {"this_property": ["r²SCAN single point with band energies, 5 runs (20 atoms, 36 k-points): from 12 s (bands at 48 k-points) to 42 s (bands at 320 k-points) on 16 vCPUs, summing to 2.0 min.", "BoltzTraP2, band interpolation and Boltzmann transport (20 atoms, 5 bands, 558 irreducible k-points): 7 s on 4 vCPUs (AMD EPYC).", "Together these used 32 vCPU-minutes."]}}